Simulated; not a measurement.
{"property": "capture of carriers at a defect's level", "host": "rutile TiO₂", "formula": "TiO2", "space_group": "P4_2/mnm", "defect": "Tc on a site of Ti", "symbol": "Tc_Ti", "level": "(+2/+1)", "series": ["Capture at the levels of Tc_Ti in rutile TiO₂", "Capture at the (+2/+1) level of Tc_Ti in rutile TiO₂, alone and with a neighbouring defect", "Capture at the (+2/+1) level of defects on a site of Ti in rutile TiO₂", "Capture at the (+2/+1) level of Tc on a cation's site, in several hosts"], "method": "Every value is calculated by DFT, and not measured, in our plane-wave PAW DFT code. Each is under its method's name: the screened hybrid HSE06; DD-r²SCAN, which is r²SCAN with a share of 1/ε∞ = 0.143 of unscreened exact exchange; the middle-range hybrid HISS; or plain r²SCAN, whose gap is too narrow. The cell has 144 sites, on r²SCAN's lattice, with one mean-value k-point and smooth cutoffs centred on 510 eV (HSE06 and HISS) and 540 eV (DD-r²SCAN and r²SCAN). Each charge's start came from a search of many sites, shapes and spins in r²SCAN and HSE06. HSE06 relaxed those starts. To find two states that a downhill path joins, one charge's structure is then given the other charge and relaxed. Each method relaxed both states at those spins, and followed each along the line through the minima, with closed shells kept unpolarised. Lower electronic states were searched for at both minima's structures, and not at the other points. The points take a looser SCF tolerance than the default, which moved a test's energy by under 0.2 meV. Where the carrier leaves its orbital on the defect, the difference of the two curves is extended as a straight line. Levels have Kumagai and Oba's correction (Phys. Rev. B 89, 195205), and count from that method's own band edges. The ions beyond the cell are added, as a second vibration that a point charge displaces, to the relaxation energies, Huang–Rhys factors, light, barriers and cross-sections. Cross-sections follow Alkauskas, Yan and Van de Walle (Phys. Rev. B 90, 075202), on each method's anharmonic curves. All take HSE06's electron–phonon coupling with the bands within 26 meV of the edge, uncorrected for the cell's charge, and a point charge's Sommerfeld factor at HSE06's harmonic mean mass. That analysis is by our own code. There is no spin–orbit coupling, dispersion term, vibrational entropy or narrowing of the gap by vibrations.", "lab_check": {"result": "This kind missed most of the marks that were set before it was compared with measurements. Only its levels passed. The figures are HSE06's, mostly for Si, Ge and GaN, and no gate oxide or silicon nitride was checked.", "levels": "Passed in HSE06 and DD-r²SCAN, and missed in the other two. 55 of 57 were found, and missed by 0.13 eV on average (10% of the gap), and by up to 0.67. DD-r²SCAN's missed by 0.13, HISS's by 0.18 and r²SCAN's by 0.28. Differences within a host missed by 0.14 eV, which is 90% of their mean size, though those over 0.2 eV had the right sign in 93% of pairs. The only three in oxides (Ga₂O₃ and ZnO) were all about 0.4 eV too shallow (34 to 71% of their depth). HSE06's gaps of GaN and AlN are 8% too narrow, and the other hybrids' 5 to 16% too wide. Oxides' gaps may be further off.", "relaxation_energies": "Missed. 20 were too large by 0.17 eV on average (53% of the measured mean), as an offset and not a factor, and the other hybrids' were larger still. In GaN about 0.07 eV of that comes from how the measured ones are defined. Changes within a host were good to 28%, and those over 0.1 eV had the right sign in 96% of pairs. Ten phonon energies were 37% too low, largely as they leave out the ions beyond the cell.", "light": "Missed. All 16 energies were too low, by 0.45 eV on average (17%; DD-r²SCAN's missed by 12% and HISS's by 11%) and by up to 1.3 in ZnO, though changes over 0.2 eV within a host all had the right sign. Ten widths in GaN were within 11% on average, but their order was unreliable.", "cross_sections": "Missed badly. 30 of 44 got a value. The 16 that release under three times their relaxation energy were off by a median factor of 10, and by up to 10⁵. The other 14 were off by a median factor of about 6,000, and by up to 10¹⁰ or more, nearly all too low, as were all 7 at attractive centres.", "barriers": "Missed. The cross-sections' own had a value for only 11, which missed by 0.02 eV on average, or as much as their size. Of the 16 classical barriers on the curves, 8 were under 0.1 eV, and the rest were 0.12 to 2.3 eV. So a high barrier or a small cross-section here doesn't show that the real capture is slow."}, "known_error": "A random sample, of 69 levels of 25 defects, was repeated in HSE06 in a cell about twice as large, at one k-point. In gaps over 2 eV the levels moved by 0.3% of the gap on average, the relaxation energies by 1.5% of their mean and the barriers by 5% of theirs. In narrower gaps those were 1.3%, 7% and 27%, the last mostly in a few cases. Cross-sections typically moved under twofold, but at worst by over 10⁵ (in Ge). By the later, fuller set of those repeats, about one in nine distances between the minima, and one in seven Huang–Rhys factors, moved by 10% or more. Searching 26 crossings in all coordinates changed their barriers by about 20% of their mean, and lowered 5 by over 0.1 eV. In a small cell, VASP's HSE06 repeated 172 sums of the two relaxation energies to 0.3% of their mean in the wider gaps, and to 0.5% in the narrower. In one more it ended in another electronic state, and was 55% higher. A barrier that rests on an extended curve is rough. Searching 47 defects again, with three times the random moves, found a state that was over 0.1 eV lower at 5 of their 154 stable charges (3%), all in oxides.", "definitions": "Q is the mass-weighted distance along the straight line from the higher charge's minimum (x = 0) to the lower's (x = 1). A charge's relaxation energy is its energy at the other's structure above its own minimum. Its phonon energy is from the cell's curvature along Q about that minimum, and its Huang–Rhys factor counts the phonons in its relaxation. A barrier on the curves is the least classical energy at which the two states meet, with the carrier at its band's edge. Tunnelling or a crossing off the line can make a real activation energy far lower, and a repulsive centre's field adds to it. Marcus's is (released − λ)²/4λ, for the mean relaxation energy λ, where the two are within twofold. A capture is inverted if it releases more than the final charge's relaxation energy. Light's energies are vertical ones, between the level and that band's edge. They're given where they lie in the gap and both charges keep the carrier on the defect, and don't show that it glows. A width is at half height, for a Gaussian. It takes one vibration along the line for all those in the cell, and so is narrower than they would give wherever soft and stiff ones both take part. A cross-section is for direct capture by many phonons alone, into one final structure, and is the coefficient over √(3kT/m), with the density-of-states mass. It leaves out capture through excited or hydrogen-like states, other vibrations, Auger capture and light, so a real one can be far larger. The carrier is taken to be in its band, though many oxides trap holes by themselves. A host's atom between the sites, with an empty site beside it, has sometimes just swung aside by about 1 Å, with its bonds whole. A small v is a vacancy.", "notes_with_values_in_HSE06_unless_they_name_another_method": ["This host has a very soft polar vibration, so its values depend more than most on the cell and the lattice.", "In this host HSE06 traps a hole with no defect, about 0.23 eV from its band's edge, and an electron about 0.21 eV from its own. So a defect binds one only by as much as its level is deeper than that."], "band_gap_eV": {"HSE06": 3.42, "DD-r²SCAN": 3.47, "HISS": 4.16, "r²SCAN": 2.22}, "level_above_valence_band_eV": {"HSE06": 1.41, "DD-r²SCAN": 1.38, "HISS": 1.51, "r²SCAN": 0.92}, "distance_between_the_minima_u½Å": {"HSE06": 2.21, "DD-r²SCAN": 2.11, "HISS": 2.25, "r²SCAN": 2.02}, "longest_move_of_an_atom_Å": {"HSE06": 0.11, "DD-r²SCAN": 0.11, "HISS": 0.12, "r²SCAN": 0.1}, "part_of_each_relaxation_energy_from_ions_beyond_the_cell_eV": 0.26, "states": [{"charge": 2, "net_spin_μB": 1, "structure_in_HSE06": "One Tc lies on a 6-fold site of Ti, with 6 O at 1.73 to 2.13 Å.", "relaxation_energy_eV": {"HSE06": 0.9, "DD-r²SCAN": 0.86, "HISS": 1.02, "r²SCAN": 0.71}, "phonon_energy_meV": {"HSE06": 35, "DD-r²SCAN": 36, "HISS": 39, "r²SCAN": 33}, "Huang_Rhys_factor": {"HSE06": 21.0, "DD-r²SCAN": 19.0, "HISS": 22.0, "r²SCAN": 17.0}}, {"charge": 1, "net_spin_μB": 2, "structure_in_HSE06": "One Tc lies on a 6-fold site of Ti, with 6 O at 1.85 to 2.05 Å.", "relaxation_energy_eV": {"HSE06": 0.94, "DD-r²SCAN": 0.91, "HISS": 1.08, "r²SCAN": 0.73}, "phonon_energy_meV": {"HSE06": 34, "DD-r²SCAN": 35, "HISS": 36, "r²SCAN": 32}, "Huang_Rhys_factor": {"HSE06": 23.0, "DD-r²SCAN": 21.0, "HISS": 26.0, "r²SCAN": 18.0}}], "electron_capture": {"reaction": "Tc_Ti(+2) + e⁻ → Tc_Ti(+1)", "centre": "attractive", "energy_released_eV": {"HSE06": 2.01, "DD-r²SCAN": 2.09, "HISS": 2.65, "r²SCAN": 1.29}, "barrier_rests_on_an_extended_curve_in": "HSE06, DD-r²SCAN, HISS and r²SCAN", "Marcus's_barrier_eV": {"HSE06": 0.32, "DD-r²SCAN": 0.41, "HISS": 0.61, "r²SCAN": 0.11}, "emitted_light_eV": {"HSE06": 1.07, "DD-r²SCAN": 1.18, "HISS": 1.57, "r²SCAN": 0.56}, "its_width_at_0_K_eV": {"HSE06": 0.49, "DD-r²SCAN": 0.49, "HISS": 0.53}, "absorbed_light_that_frees_the_carrier_eV": {"HSE06": 2.91, "DD-r²SCAN": 2.95, "HISS": 3.66, "r²SCAN": 2.01}, "doubts_on_the_cross_section": "The coupling along the line is very weak, as it is where symmetry forbids it, so other vibrations, or a band just past the edge, may carry the capture. An attractive centre often captures much faster through its hydrogen-like states.", "direct_multiphonon_cross_section_at_300_K_cm²": {"HSE06": 1.5e-22, "DD-r²SCAN": 4.2e-23, "HISS": "under 1e-24", "r²SCAN": 2.3e-20}, "in_HSE06": {"coupling_eV_per_u½Å": 0.0002, "coupling_taken_at": "Tc_Ti(+1)", "Sommerfeld_factor_at_300_K": 1.3, "coefficient_at_300_K_cm³_per_s": 1.9e-15, "cross_section_cm²": {"150 K": 9e-23, "450 K": 3.6e-22}, "its_activation_energy_near_300_K_eV": 0.04}}, "hole_capture": {"reaction": "Tc_Ti(+1) + h⁺ → Tc_Ti(+2)", "centre": "repulsive", "energy_released_eV": {"HSE06": 1.41, "DD-r²SCAN": 1.38, "HISS": 1.51, "r²SCAN": 0.92}, "barrier_rests_on_an_extended_curve_in": "r²SCAN", "barrier_on_the_curves_eV": {"HSE06": 0.09, "HISS": 0.07, "r²SCAN": 0.02}, "Marcus's_barrier_eV": {"HSE06": 0.07, "DD-r²SCAN": 0.07, "HISS": 0.05, "r²SCAN": 0.01}, "emitted_light_eV": {"HSE06": 0.51, "DD-r²SCAN": 0.52, "HISS": 0.49, "r²SCAN": 0.21}, "absorbed_light_that_frees_the_carrier_eV": {"HSE06": 2.35, "DD-r²SCAN": 2.29, "HISS": 2.59, "r²SCAN": 1.66}, "doubts_on_the_cross_section": "With the coupling at Tc_Ti(+1) instead, HSE06 gives 7.4e-19 cm².", "direct_multiphonon_cross_section_at_300_K_cm²": {"HSE06": 4.9e-16, "DD-r²SCAN": 3.8e-16, "HISS": 6.6e-16, "r²SCAN": 2.1e-15}, "its_range_among_the_hybrids_in_decades": 0.2, "in_HSE06": {"coupling_eV_per_u½Å": 0.016, "coupling_taken_at": "Tc_Ti(+2)", "Sommerfeld_factor_at_300_K": 0.79, "coefficient_at_300_K_cm³_per_s": 3.5e-09, "cross_section_cm²": {"150 K": 4.2e-16, "450 K": 5.9e-16}, "its_activation_energy_near_300_K_eV": 0.01}}, "agreement_between_methods": {"the_level_lies": {"in the gap's lower half": "HSE06, DD-r²SCAN, HISS and r²SCAN"}, "the_lower_barrier_on_the_curves_is": {"the hole's": "HSE06, DD-r²SCAN, HISS and r²SCAN"}, "the_electron's_capture_is": {"inverted": "HSE06, DD-r²SCAN, HISS and r²SCAN"}, "the_hole's_capture_is": {"inverted": "HSE06, DD-r²SCAN, HISS and r²SCAN"}, "range_of_λ_among_the_hybrids_as_percent_of_its_mean": 17}, "atoms_in_HSE06": {"orbital_that_takes_the_carrier": "By Löwdin's projections at x = 0.5 and one k-point, which can make like atoms differ, it has 52% on Tc1 (mostly d), 11% on O1 (mostly p), 9% on O3 (mostly p) and 9% on O4 (mostly p), and 1% on the half of the atoms that is furthest from the defect.", "bonds_and_near_distances_that_change_most_Å_from_+2_to_+1": ["Ti1–O1 2.205 → 2.079", "O1–Ti2 2.205 → 2.080", "O1–Tc1 1.729 → 1.851", "Ti3–O3 2.072 → 1.962", "Ti4–O4 2.071 → 1.962", "O3–Tc1 1.895 → 1.990"], "columns": "atom | place at x = 0, in Å from the defect's middle | move to x = 1, in Å | moments at x = 0 and 1, in μB | Bader charges likewise", "nearest_atoms": ["Tc1 | 0.00 0.00 0.00 | -0.06 -0.06 0.00 | 0.78 1.53 | 2.67 2.48", "O1 | 1.22 1.22 0.00 | 0.03 0.03 0.00 | -0.03 0.06 | -0.97 -1.12", "O2 | 0.74 -1.01 1.42 | 0.00 0.00 0.01 | 0.05 0.04 | -1.12 -1.14", "O3 | 0.74 -1.01 -1.42 | 0.07 0.00 -0.09 | 0.05 0.09 | -1.12 -1.18", "O4 | -1.01 0.74 1.42 | 0.00 0.07 0.09 | 0.05 0.09 | -1.12 -1.18", "O5 | -1.01 0.74 -1.42 | 0.00 0.00 -0.01 | 0.05 0.04 | -1.12 -1.14", "O6 | -1.51 -1.51 0.00 | 0.01 0.00 0.00 | 0.00 0.02 | -1.19 -1.19", "Ti1 | 2.31 2.32 1.58 | -0.07 -0.04 -0.06 | 0.00 0.01 | 2.43 2.45", "Ti2 | 2.32 2.31 -1.58 | -0.04 -0.07 0.06 | 0.00 0.01 | 2.43 2.45", "Ti3 | 2.18 -2.50 -1.47 | -0.03 0.06 0.00 | 0.01 0.01 | 2.46 2.46", "Ti4 | -2.50 2.18 1.48 | 0.06 -0.03 0.00 | 0.01 0.01 | 2.46 2.46"]}, "curves_in_HSE06": {"columns": "x | Q in u½Å | the cell's energy in eV above its own minimum, of Tc_Ti(+2) | of Tc_Ti(+1). Brackets mark a point that the curve leaves out, as one charge's electrons are changing their state there or before it, and a dash one that wasn't obtained.", "points": ["-1.68 | -3.70 | 2.627 | –", "-1.27 | -2.81 | 1.424 | –", "-0.87 | -1.92 | 0.623 | (2.305)", "-0.45 | -0.99 | 0.157 | 1.372", "0.00 | 0.00 | 0.000 | 0.686", "0.25 | 0.55 | 0.044 | 0.394", "0.50 | 1.10 | 0.170 | 0.175", "0.75 | 1.66 | 0.371 | 0.043", "1.00 | 2.21 | 0.640 | 0.000", "1.45 | 3.20 | 1.280 | 0.137", "1.94 | 4.28 | (1.975) | 0.601", "2.43 | 5.37 | – | 1.412", "2.93 | 6.47 | – | 2.624"]}, "host_crystal": {"primitive_cell_Å": ["0.0000 0.0000 2.9532", "4.5962 0.0000 0.0000", "0.0000 4.5962 0.0000"], "supercell_matrix": [[3, 0, 2], [-3, 2, 0], [-3, 0, 2]], "nearest_image_Å": 12.8, "means_over_directions_in_r²SCAN": {"optical_permittivity": 7.0, "static_permittivity": 562.0, "mean_longitudinal_optical_phonon_meV": 95}, "masses_of_one_band_and_valley_in_HSE06": {"electron": {"density_of_states": 0.89, "harmonic_mean": 0.84}, "hole": {"density_of_states": 2.6, "harmonic_mean": 2.6}}}, "run_times": ["HSE06 relaxation and search for lower electronic states in our DFT code, 3 runs (144 atoms): 38 to 67 s each on one H100.", "HSE06 in our DFT code: both charges' relaxations, the points of both curves, and the searches for lower electronic states (144 atoms): 246 s on one H100.", "HSE06 relaxation of the perfect supercell, and band edges in the primitive cell, in our DFT code (144 atoms): 18 s on one H200.", "HSE06 electron–phonon couplings with the band edges in our DFT code (144 atoms): 157 s on one H100.", "DD-r²SCAN in our DFT code: both charges' relaxations, the points of both curves, and the searches for lower electronic states (144 atoms): 302 s on one H100.", "DD-r²SCAN relaxation of the perfect supercell, and band edges in the primitive cell, in our DFT code (144 atoms): 30 s on one H200.", "HISS in our DFT code: both charges' relaxations, the points of both curves, and the searches for lower electronic states (144 atoms): 365 s on one H100.", "HISS relaxation of the perfect supercell, and band edges in the primitive cell, in our DFT code (144 atoms): 29 s on one H100.", "r²SCAN in our DFT code: both charges' relaxations, the points of both curves, and the searches for lower electronic states (144 atoms): 1,105 s on 32 vCPUs (AMD EPYC 9755).", "r²SCAN relaxation of the perfect supercell, and band edges in the primitive cell, in our DFT code (144 atoms): 14 s on 32 vCPUs (AMD EPYC)."]}